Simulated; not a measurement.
{"formula": "Rb2GeSe3", "space_group": "P-1", "property": "Bader charges", "method": {"name": "r²SCAN+rVV10, with Bader's analysis of the density", "program": "our DFT code", "known_error": "In our tests on over 100 crystals, our DFT code's and VASP's mean charges of an element differed by 0.01 e in the median, and by about 0.3 e at most, in perchlorates, where our DFT code's match a calculation with all the electrons."}, "notes": ["Sites are numbered by element in the order of the structure's list, and are given only where an element's atoms differ by 0.05 e or more.", "A Bader charge is not an oxidation state: in a salt it's usually smaller, and in an alloy it also counts how the atoms share the space.", "Our own script averages the atoms' charges, and gives any maximum of the density on a bond between two like atoms of a non-metal or metalloid to those atoms.", "The remaining notes are on the crystal's structure and ground state.", "The gap in r²SCAN+rVV10 is typically 20 to 30% too narrow, by our tests."], "values": {"mean_charges_e": {"Rb": 0.82, "Ge": 1.04, "Se": -0.89}, "charges_of_unlike_sites_e": {"Se1": -0.95, "Se2": -0.79, "Se3": -0.93}, "mean_basin_volumes_Å3": {"Rb": 29.6, "Ge": 16.0, "Se": 42.0}}, "structure": {"cell": {"a": 7.093, "b": 7.648, "c": 8.904, "alpha": 73, "beta": 69.21, "gamma": 64.65}, "sites": [["Rb", "2i", 0.0865, 0.1957, 0.1319], ["Rb", "2i", 0.3342, 0.5563, 0.3174], ["Ge", "2i", 0.372, 0.0546, 0.6865], ["Se", "2i", 0.173, 0.3748, 0.7242], ["Se", "2i", 0.2687, 0.971, 0.4894], ["Se", "2i", 0.3869, 0.8136, 0.9129]], "relaxed_in": "r²SCAN+rVV10", "starting_structure": "a calculated one from the Alexandria database"}, "ground_state": {"method": "r²SCAN+rVV10", "program": "our DFT code", "energy_above_hull_meV_per_atom": 0, "magnetic_order": "none"}, "run_times": {"this_property": ["Our DFT code, r²SCAN+rVV10 single point with Bader charges (12 atoms, 120 k-points): 19 s on 16 vCPUs (Intel Xeon)."]}}